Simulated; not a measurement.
{"title": "Cl* + H* → HCl(g), at the two atoms of one dimer (Ge–Cl and Ge–H) on Ge(001)-2×1, strained by +1.5% in its plane", "sort": "recombinative desorption", "process": "epitaxy on Ge from the vapour, or its doping, pretreatment or contamination", "equation": "Cl* + H* → HCl(g)", "surface": "Ge(001)-2×1, strained by +1.5% in its plane: rows of dimers, eight to a cell. It is clean but for the reacting site. The site is the two atoms of one dimer (Ge and Ge), of which the first bears Cl and the second H. In the equation, * marks a group on the surface.", "series": [{"series": "recombinative desorption, as the strain changes (reaction: Cl* + H* → HCl(g); crystal: Ge; face: (001)-2×1; cover of the other sites: none; at the two atoms of one dimer (Ge–Cl and Ge–H))", "what_changes": "the strain", "here": "strained by +1.5% in its plane"}, {"series": "recombinative desorption, as the crystal changes (reaction: Cl* + H* → HCl(g); face: (001)-2×1; cover of the other sites: none; site: the two atoms of one dimer; strain: strained by +1.5% in its plane)", "what_changes": "the crystal", "here": "Ge, at the two atoms of one dimer (Ge–Cl and Ge–H)"}, {"series": "recombinative desorption, as the reaction changes (crystal: Ge; face: (001)-2×1; cover of the other sites: none; site: the two atoms of one dimer; strain: strained by +1.5% in its plane)", "what_changes": "the reaction", "here": "Cl* + H* → HCl(g), at the two atoms of one dimer (Ge–Cl and Ge–H)"}, {"series": "recombinative desorption, as the cover of the other sites changes (reaction: Cl* + H* → HCl(g); crystal: Ge; face: (001)-2×1; strain: strained by +1.5% in its plane; at the two atoms of one dimer (Ge–Cl and Ge–H))", "what_changes": "the cover of the other sites", "here": "none"}, {"series": "recombinative desorption, as the site changes (reaction: Cl* + H* → HCl(g); crystal: Ge; face: (001)-2×1; cover of the other sites: none; strain: strained by +1.5% in its plane)", "what_changes": "the site", "here": "at the two atoms of one dimer (Ge–Cl and Ge–H)"}], "method": {"slab": "The slab has 7 atomic layers, and was built, before its strain, at the bulk's r²SCAN+rVV10 lattice constants. Its lowest two layers are held, as is the underside's ending of H. The top's reconstruction and cover were chosen, and weren't tested against others. For this record DFT relaxed all but the 64 held atoms of the slab's 146 (Ge₁₁₂H₃₃Cl), in a periodic cell of 16.24 by 16.24 Å at 90° (2.64 nm²) that is 25 Å high.", "dft": "Plane-wave PAW DFT in our DFT code, with a cutoff of 510 eV (around which the plane waves fade out), the single k-point (0.25, 0.25), Gaussian smearing of 0.02 eV and a dipole correction. Each gas is one molecule in a box, at the same cutoff. Structures were converged on r²SCAN+rVV10's own forces, to 0.03 eV/Å unless a doubt says otherwise, by our optimiser, in which a learned potential only chooses the next point. Each energy is then a single point with a search for lower electronic states, magnetic ones included. The values in HSE06-D3(BJ), rev-vdW-DF2 and RPBE are such single points on r²SCAN+rVV10's structures, and not those methods' own minima or saddles. RPBE has no dispersion term, so can put a state that dispersion binds, as it does a large adsorbed molecule, far too high.", "search": "Paths were searched with the potential PET-MAD (PET-MAD-S 1.6, learned from r²SCAN without spin), with D3(BJ) added. From 3 choices of reacting atoms it relaxed 189 poses with the bonds half made, tried to climb from 3 of them to saddles, and drove the bonds from 20 other starts, and found 23 paths, repeats included. One of the lowest paths was then tried in DFT. Each saddle has a negative curvature in DFT, and was followed down on both sides. A lower path, or another reaction altogether, may exist.", "zero_point_terms": "They are harmonic, from the vibrations of 8 atoms at and around the reacting bonds, with all the others held. Each is for r²SCAN+rVV10's own states, and needn't suit a method whose value is between others."}, "known_errors": ["This sort of step missed our check against measurements. Against 6 measured barriers to the desorption of H₂ from Si, Ge and diamond, and of HCl and HBr from Ge, with zero-point terms added and the lowest of our mechanisms for each, r²SCAN+rVV10 was off by 0.33 eV on average (15% of their mean size), and too high in 4. On the same structures the error was 0.34 eV (15%) in HSE06-D3(BJ), 0.43 eV (19%) in rev-vdW-DF2, 0.49 eV (21%) in RPBE. Of 8 differences over 0.3 eV between those cases, r²SCAN+rVV10 had the right sign in 8, and was off by 0.63 eV (39%) on average. Most of the references rest on desorption peaks with an assumed prefactor, and are uncertain by about 15%. The largest misses, on diamond, are each for one mechanism. ", "In 94 random steps of this kind, a second search with two to four times the tries found a path more than 0.1 eV lower, or one with no barrier, in 6, where barriers averaged 1.0 eV. Six slower ones hadn't ended, and neither search can find a mechanism that wasn't among its routes.", "On our structures, mostly of non-metals, VASP's single points repeated 133 of r²SCAN+rVV10's barriers to 0.008 eV on average (1% of their mean size), and 159 reaction energies to 0.012 eV (1%). A finer k-mesh moved such values by under 0.01 eV on average (under 1%), and by 0.17 eV at most.", "Energies are electronic ones, extrapolated to no smearing, with no zero-point, thermal or entropy terms and no spin–orbit coupling. They hold for this slab and coverage, and the slab's size wasn't varied for this case."], "reacting_bonds": {"site_and_mechanism": "the two groups join and leave", "bonds_to_form": ["Cl146–H145"], "bonds_to_break": ["Ge12–H145"], "bonds_free_to_break_or_stay": ["Ge11–Cl146"]}, "outcome": "One saddle was found on the path. The path's largest rise is from the surface before the step to the products apart.", "values": [{"quantity": "barrier", "definition": "The energy of the saddle less that of the surface before the step.", "eV": {"r²SCAN+rVV10": 1.64, "HSE06-D3(BJ)": 1.61, "rev-vdW-DF2": 1.37, "RPBE": 1.38}, "agreement": "The slab's 3 methods with dispersion span 0.27 eV, or 16% of r²SCAN+rVV10's value.", "zero_point_term_to_add_eV": {"r²SCAN+rVV10": -0.05}}, {"quantity": "reverse barrier", "definition": "The energy of the saddle less that of the path's end.", "eV": {"r²SCAN+rVV10": 0.0, "HSE06-D3(BJ)": 0.02, "rev-vdW-DF2": 0.02, "RPBE": 0.04}, "agreement": "The slab's 3 methods with dispersion span 0.02 eV.", "zero_point_term_to_add_eV": {"r²SCAN+rVV10": -0.02}}, {"quantity": "largest rise", "definition": "Each method's own largest rise from one state to a later one, between the reactants and the products, among the states that it calculated. In r²SCAN+rVV10 it's from the surface before the step to the products apart.", "eV": {"r²SCAN+rVV10": 1.97, "HSE06-D3(BJ)": 1.91, "rev-vdW-DF2": 1.6, "RPBE": 1.38}, "agreement": "The slab's 3 methods with dispersion span 0.37 eV, or 19% of r²SCAN+rVV10's value.", "zero_point_term_to_add_eV": {"r²SCAN+rVV10": -0.06}}, {"quantity": "reaction energy", "definition": "The energy of the products apart less that of the surface before the step. It's negative where the step releases energy. The surface after is the lowest of 3 relaxed forms.", "eV": {"r²SCAN+rVV10": 1.97, "HSE06-D3(BJ)": 1.91, "rev-vdW-DF2": 1.6, "RPBE": 1.29}, "agreement": "The slab's 3 methods with dispersion agree on the sign, and span 0.37 eV, or 19% of r²SCAN+rVV10's value. RPBE, without dispersion, has the same sign as r²SCAN+rVV10.", "zero_point_term_to_add_eV": {"r²SCAN+rVV10": -0.06}}, {"quantity": "reaction energy before anything leaves", "definition": "The energy of the path's end less that of the surface before the step.", "eV": {"r²SCAN+rVV10": 1.64, "HSE06-D3(BJ)": 1.59, "rev-vdW-DF2": 1.35, "RPBE": 1.35}, "agreement": "The slab's 3 methods with dispersion agree on the sign, and span 0.29 eV, or 18% of r²SCAN+rVV10's value. RPBE, without dispersion, has the same sign as r²SCAN+rVV10.", "zero_point_term_to_add_eV": {"r²SCAN+rVV10": -0.03}}, {"quantity": "desorption energy of what leaves", "definition": "The energy of the products apart less that of the path's end. It includes the surface's relaxation afterwards, and no barrier to it was searched for.", "eV": {"r²SCAN+rVV10": 0.33, "HSE06-D3(BJ)": 0.32, "rev-vdW-DF2": 0.25, "RPBE": -0.05}, "agreement": "The slab's 3 methods with dispersion agree on the sign, and span 0.08 eV, or 24% of r²SCAN+rVV10's value. RPBE, without dispersion, has the opposite sign to r²SCAN+rVV10.", "zero_point_term_to_add_eV": {"r²SCAN+rVV10": -0.02}}], "rate_constants": {"about": "log₁₀ of rates in s⁻¹ over one saddle at one site, by harmonic transition-state theory. Each takes its method's energies, and r²SCAN+rVV10's quantum vibrations of the atoms that the zero-point terms cover, with those under 50 cm⁻¹ raised to that. The spread is that of the methods with dispersion. It isn't the whole error, since tunnelling, other paths, anharmonic motion and the other atoms' entropy are left out. None is given where a barrier is too low for the theory, or from a molecule that the method binds by under 3kT. They haven't been checked against measurements, and aren't rates of growth or etching.", "tables": [{"of": "From the surface before the step over the saddle. The products lie above this saddle, so the whole step can be far slower.", "rates": [{"celsius": 300, "log10_per_second": {"r²SCAN+rVV10": -0.9, "HSE06-D3(BJ)": -0.7, "rev-vdW-DF2": 1.5, "RPBE": 1.3}, "spread_in_decades": 2.4}, {"celsius": 400, "log10_per_second": {"r²SCAN+rVV10": 1.2, "HSE06-D3(BJ)": 1.4, "rev-vdW-DF2": 3.2, "RPBE": 3.1}, "spread_in_decades": 2.0}, {"celsius": 500, "log10_per_second": {"r²SCAN+rVV10": 2.7, "HSE06-D3(BJ)": 2.9, "rev-vdW-DF2": 4.5, "RPBE": 4.4}, "spread_in_decades": 1.8}]}]}, "states": {"about": "All of these are r²SCAN+rVV10's, unless a key names another method. An atom's number is its place in the cell, and a bonded neighbour is any atom within about 1.3 times the sum of the covalent radii, which at a saddle can be a mere contact. Energies count from the surface before the step, with any arriving gas far away. An imaginary wavenumber is from DFT's curvature along a direction that the optimiser's model gave, so its size is a lower limit. Stiff vibrations are the harmonic ones above 1300 cm⁻¹, of the atoms around the reacting bonds alone. Bader's charges are left out where their basins were doubtful, and on a slab with covalent bonds between like atoms, where their signs can mislead. Löwdin's are on another scale, and are too positive by the electrons that their orbitals miss, as their mean shows. A slab's gap and edges are those of the whole thin slab at its k-points, surface states and underside included, so they aren't the material's own. Those points omit Γ, so they can overstate even the slab's gap, and serve only to compare states. Where a molecule has no bound empty level, its LUMO is a state of its box. The dipole is the whole cell's, and is positive where its positive end is on top.", "in_order": [{"state": "the surface before the step", "is": "a minimum", "energy_eV": 0.0, "lengths_Å": {"Cl146–H145": 3.75, "Ge12–H145": 1.54, "Ge11–Cl146": 2.2}, "stiff_vibrations_per_cm": [2062], "bonded_neighbours_Å": {"Ge11": "Cl146 2.20, Ge23 2.48, Ge27 2.48, Ge12 2.51", "Ge12": "H145 1.54, Ge24 2.47, Ge28 2.47, Ge11 2.51", "H145": "Ge12 1.54", "Cl146": "Ge11 2.20"}, "loewdin_charges_e": {"Ge11": 0.3, "Ge12": 0.11, "H145": -0.01, "Cl146": -0.27, "mean of all atoms": 0.03}, "gap_eV": {"r²SCAN+rVV10": 0.66, "HSE06-D3(BJ)": 1.0}, "band_edges_from_the_vacuum_eV": {"r²SCAN+rVV10": {"highest_filled": -5.26, "lowest_empty": -4.6}, "HSE06-D3(BJ)": {"highest_filled": -5.36, "lowest_empty": -4.36}}, "dipole_e_Å": -0.29}, {"state": "the path's start", "is": "a minimum", "energy_eV": 0.0, "lengths_Å": {"Cl146–H145": 3.75, "Ge12–H145": 1.54, "Ge11–Cl146": 2.2}}, {"state": "the saddle", "is": "a saddle", "energy_eV": 1.64, "lengths_Å": {"Cl146–H145": 1.38, "Ge12–H145": 2.15, "Ge11–Cl146": 2.69}, "angles_deg": {"Ge12–H145–Cl146": 142, "Ge11–Cl146–H145": 72}, "imaginary_wavenumber_per_cm": 41, "stiff_vibrations_per_cm": [1682], "bonded_neighbours_Å": {"Ge11": "Ge27 2.47, Ge23 2.47, Ge12 2.55, Cl146 2.69", "Ge12": "Ge28 2.52, Ge24 2.52, Ge11 2.55", "H145": "Cl146 1.38", "Cl146": "H145 1.38, Ge11 2.69"}, "loewdin_charges_e": {"Ge11": 0.21, "Ge12": -0.14, "H145": 0.21, "Cl146": -0.11, "mean of all atoms": 0.03}, "gap_eV": {"r²SCAN+rVV10": 0.66, "HSE06-D3(BJ)": 1.0}, "dipole_e_Å": -0.09}, {"state": "the path's end", "is": "a minimum", "energy_eV": 1.64, "lengths_Å": {"Cl146–H145": 1.34, "Ge12–H145": 2.33, "Ge11–Cl146": 2.77}, "stiff_vibrations_per_cm": [2131], "bonded_neighbours_Å": {"Ge11": "Ge23 2.47, Ge27 2.47, Ge12 2.56, Cl146 2.77", "Ge12": "Ge28 2.52, Ge24 2.52, Ge11 2.56", "H145": "Cl146 1.34", "Cl146": "H145 1.34, Ge11 2.77"}, "loewdin_charges_e": {"Ge11": 0.21, "Ge12": -0.15, "H145": 0.23, "Cl146": -0.09, "mean of all atoms": 0.03}, "gap_eV": {"r²SCAN+rVV10": 0.66, "HSE06-D3(BJ)": 1.0}, "dipole_e_Å": -0.05}, {"state": "the surface after the step", "is": "a minimum", "bonded_neighbours_Å": {"Ge11": "Ge27 2.46, Ge23 2.46, Ge12 2.54", "Ge12": "Ge11 2.54, Ge24 2.54, Ge28 2.54"}, "loewdin_charges_e": {"Ge11": 0.2, "Ge12": -0.09, "mean of all atoms": 0.03}, "gap_eV": {"r²SCAN+rVV10": 0.63, "HSE06-D3(BJ)": 0.97}, "band_edges_from_the_vacuum_eV": {"r²SCAN+rVV10": {"highest_filled": -5.13, "lowest_empty": -4.51}, "HSE06-D3(BJ)": {"highest_filled": -5.22, "lowest_empty": -4.25}}, "dipole_e_Å": -0.1}, {"state": "the leaving gas", "is": "a molecule of HCl", "lengths_Å": {"Cl146–H145": 1.28}, "stiff_vibrations_per_cm": [2972], "bonded_neighbours_Å": {"H145": "Cl146 1.28", "Cl146": "H145 1.28"}, "loewdin_charges_e": {"H145": 0.28, "Cl146": -0.19, "mean of all atoms": 0.05}, "homo_lumo_gap_eV": {"r²SCAN+rVV10": 7.77, "HSE06-D3(BJ)": 8.29}}]}, "structures": {"about": "Positions in Å of the reacting groups and the atoms that hold them, with the vacuum along +z. The slab is periodic in its plane, so two bonded atoms may be printed a cell apart. The minima and saddles are r²SCAN+rVV10's.", "the path's start": "Ge11 8.82 8.12 15.12; Ge12 11.34 8.12 15.22; Ge23 8.23 5.97 14.03; Ge24 12.07 6.11 13.98; Ge27 8.23 10.27 14.03; Ge28 12.07 10.13 13.98; H145 11.85 8.12 16.66; Cl146 8.14 8.12 17.21", "the saddle": "Ge11 9.02 8.12 14.86; Ge12 11.49 8.12 15.52; Ge23 8.21 5.94 14.02; Ge24 12.09 6.19 14.02; Ge27 8.21 10.30 14.02; Ge28 12.09 10.06 14.02; H145 10.17 8.12 17.22; Cl146 8.83 8.12 17.55", "the path's end": "Ge11 9.03 8.12 14.86; Ge12 11.49 8.12 15.56; Ge23 8.21 5.95 14.02; Ge24 12.08 6.20 14.03; Ge27 8.21 10.29 14.02; Ge28 12.09 10.04 14.03; H145 10.02 8.12 17.36; Cl146 8.70 8.12 17.60"}, "run_times": ["relaxations with the learned potential PET-MAD and D3(BJ) (146 atoms): 27 s on 8 vCPUs (AMD EPYC).", "r²SCAN+rVV10 relaxation in our DFT code, with the learned potential PET-MAD choosing the steps, 6 runs (144 to 146 atoms): 86 to 557 s each on 16 vCPUs (AMD EPYC, Intel Xeon).", "r²SCAN+rVV10 single point in our DFT code, with a search for lower electronic states, 10 runs (144 to 146 atoms): 255 to 1,045 s each on 16 vCPUs (AMD EPYC, Intel Xeon).", "search for the step's paths with the learned potential PET-MAD and D3(BJ) (146 atoms): 1,509 s on 16 vCPUs (Intel Xeon).", "r²SCAN+rVV10 search for saddles and their ends in our DFT code, with the learned potential PET-MAD choosing the steps (146 atoms): 7,186 s on 16 vCPUs (Intel Xeon).", "r²SCAN+rVV10 relaxation of a molecule in our DFT code, with the learned potential PET-MAD choosing the steps (2 atoms): 44 s on 8 vCPUs (Intel Xeon).", "r²SCAN+rVV10 single point of a molecule in our DFT code, with a search for lower electronic states (2 atoms): 31 s on 8 vCPUs (AMD EPYC 9755).", "rev-vdW-DF2 single point of a molecule in our DFT code, with a search for lower electronic states (2 atoms): 23 s on 8 vCPUs (AMD EPYC 9755).", "RPBE single point of a molecule in our DFT code, with a search for lower electronic states (2 atoms): 13 s on 8 vCPUs (AMD EPYC 9755).", "HSE06-D3(BJ) single point of a molecule in our DFT code, with a search for lower electronic states (2 atoms): 20 s on 8 vCPUs (AMD EPYC 9755).", "rev-vdW-DF2 single point in our DFT code, with a search for lower electronic states (146 atoms): 261 s on 16 vCPUs (Intel Xeon 6975P-C).", "RPBE single point in our DFT code, with a search for lower electronic states (146 atoms): 178 s on 16 vCPUs (AMD EPYC).", "a run of our DFT code that needed more memory, 2 runs (144 to 146 atoms): 1,023 to 1,044 s each on 16 vCPUs (AMD EPYC 9755, Intel Xeon).", "HSE06-D3(BJ) single point in our DFT code, with a search for lower electronic states (146 atoms): 1,266 s on 32 vCPUs (Intel Xeon).", "rev-vdW-DF2 single points on 3 structures in our DFT code, with a search for lower electronic states (146 atoms): 724 s on 16 vCPUs (AMD EPYC).", "RPBE single points on 3 structures in our DFT code, with a search for lower electronic states (146 atoms): 536 s on 16 vCPUs (AMD EPYC).", "HSE06-D3(BJ) single points on 3 structures in our DFT code, with a search for lower electronic states (146 atoms): 5,524 s on 32 vCPUs (AMD EPYC 9755).", "r²SCAN+rVV10 force constants by finite differences in our DFT code, 4 runs (144 to 146 atoms): 941 to 1,936 s each on 16 vCPUs (AMD EPYC, Intel Xeon).", "r²SCAN+rVV10 force constants by finite differences in our DFT code (2 atoms): 54 s on 8 vCPUs (AMD EPYC 9755)."]}